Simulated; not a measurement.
{"material": "amorphous SiO₂/largely crystalline HfO₂ with an oxide layer of 50% Ge and 50% Li, at 3.6×10¹⁴ cations/cm²", "family": "thinner and thicker dipole layers between amorphous silica and largely crystalline hafnia", "design": {"dopant": "Li", "codopant": "Ge", "share": 50, "cations": 4}, "added_cations_1e14_per_cm2": {"Ge": 1.81, "Li": 1.81}, "method": "Learned potentials made this structure. NEP89 quenched the two films, and PET-MAD relaxed them, and then, with every mass set to 25 u, melted the middle of the stack at 5000 K, held it at 3200 K for 4.5 ps, cooled it to 1400 K in 9 ps and then to 100 K, and relaxed it. r²SCAN at 500 eV (PAW, Γ point, dipole correction) then relaxed it for up to 12 steps, towards 0.12 eV/Å. Atoms tagged 0 stayed where the potentials put them, and those tagged 2 moved as one body. The undoped stacks' and crystalline oxides' values were calculated beforehand in the DFT code, with the same PAW files. A threshold shift is the vacuum step of a blank, which is the same stack with a layer of HfO₂, less this stack's. The blank's layer has as many cations as this one. What HSE06 adds to the blank is taken from a blank with eight. No cell was tested for whether bonds still join the silica to the hafnia.", "check_against_measurements": "At this dose the method failed its check. With La, Al and Y, mean shifts from the blank were 0.165 V off, where predicting no shift gives 0.166, though the three came out in the measured order. From the stack with no layer, which wasn't the check's zero, they were 0.05 V off. The measured values were interpolated or scaled from other doses, and the other elements and quantities are unchecked at this one. No measured shift was compared for Ge. No measured shift was compared for Li.", "limits": "There is no silicon channel, gate metal or fixed charge, and the layer was put at the interface by hand. The potentials have no explicit long-range electrostatics. PET-MAD's energies favour large dipoles more than r²SCAN's do, so it probably exaggerates differences between layers. The slab's free faces can set its gap. The melt's height is fixed by an assumed volume for each oxide, which the added thickness mostly repeats.", "note": "This is one small glass. Its step scatters from glass to glass by 0.6 to 1.2 V, depending on the layer, so only the mean of many is a prediction. A state's shares are as the DFT code divides it among the atoms, and another division would give other shares.", "zero_of_the_shifts": "The blank only adds HfO₂ to HfO₂, which should shift nothing, yet its vacuum step lies 0.21 ± 0.05 V from that of the stack with no layer, for an unknown cause. So the zero of these shifts is unsure by about that much, and those from the blank were mostly more negative than the measured ones.", "threshold_shift_of_all_cells_V": {"mean": -0.476, "standard_error": 0.076, "cells": 126, "mean_from_the_stack_with_no_layer": -0.257}, "r2SCAN": {"vacuum_step_hafnia_less_silica_eV": -1.482, "slab_gap_eV": 4.259, "highest_filled_state_shares": {"Si": 0.0, "O": 0.94, "Hf": 0.03, "Ge": 0.01, "Li": 0.02}, "lowest_empty_state_shares": {"Si": 0.0, "O": 0.41, "Hf": 0.57, "Ge": 0.02, "Li": 0.0}, "threshold_shift_V": 0.471, "largest_force_left_eV_per_angstrom": 0.069, "dopants": {"Ge": {"effective_coordination_number": 3.95, "oxygen_bond_angstrom": 1.763, "share_of_its_oxygens_on_Si": 0.38, "share_of_its_oxygens_on_Hf": 0.62}, "Li": {"effective_coordination_number": 3.52, "oxygen_bond_angstrom": 2.04, "share_of_its_oxygens_on_Si": 0.71, "share_of_its_oxygens_on_Hf": 0.57}}, "Si_O_Si_bridges": 44, "oxygens_on_one_Si": 8, "O_O_bonds": 0}, "structure_from_the_learned_potentials": {"cell_angstrom": [10.5, 10.5, 27.0], "elements": "Si O Si Si Si O O O O Si O O Si O O O O O Si O O Si O O Si Si O Si O Si O O O O Si O O Si O Si O O O Si Si O Si Si Si O Si O O O Si O O O O O O O O Si O O O O O Si O O Hf O Hf O O O O O O Hf O O O Hf Hf O Hf O O Hf Hf Hf O O Hf O Hf O O Hf Hf Hf O Hf O O O Hf O O Hf Hf Hf O O O O O O Hf O O Hf O O O O O O O O O O Hf O O Hf Hf O O O O O Ge Ge O Li Li O O O", "tags": "000010011100010000011100110110011101101110000110110000111001101111001000221212122212212122222111211121122122221122122121122111222221111112111111111111111", "positions_angstrom": [[8.664, 9.329, 6.207], [10.185, 8.838, 6.146], [7.684, 6.596, 6.06], [7.259, 2.282, 8.486], [6.49, 0.009, 13.345], [2.057, 10.131, 6.128], [5.978, 1.662, 7.692], [2.635, 5.556, 11.457], [4.933, 9.378, 10.204], [2.678, 2.309, 9.122], [9.453, 3.037, 5.213], [3.985, 9.291, 7.603], [4.941, 5.082, 6.233], [2.562, 9.117, 11.145], [10.035, 4.465, 7.462], [1.264, 8.725, 8.191], [8.048, 9.364, 7.727], [1.68, 3.224, 8.259], [7.469, 8.053, 8.526], [2.568, 1.682, 14.548], [3.24, 7.562, 9.325], [1.644, 0.454, 14.157], [6.226, 5.941, 5.717], [8.746, 0.332, 5.596], [5.16, 4.355, 9.202], [4.199, 5.833, 11.753], [8.416, 2.32, 7.37], [8.574, 0.789, 10.941], [4.008, 3.2, 9.454], [5.539, 1.998, 6.146], [4.389, 0.881, 5.876], [8.54, 5.748, 14.118], [0.453, 7.867, 10.432], [7.693, 1.331, 9.706], [3.386, 0.126, 6.917], [1.87, 1.724, 10.423], [0.581, 4.929, 9.952], [2.026, 5.938, 6.08], [9.507, 10.001, 10.58], [4.226, 9.022, 11.631], [6.653, 3.68, 9.092], [6.88, 1.986, 5.223], [7.811, 8.13, 5.458], [4.512, 8.522, 8.904], [0.859, 4.606, 8.376], [9.7, 1.94, 11.22], [0.777, 1.974, 11.624], [1.22, 8.806, 6.57], [1.12, 4.976, 11.51], [5.085, 5.375, 10.467], [9.922, 4.499, 5.833], [8.8, 5.603, 5.438], [1.813, 5.718, 7.681], [5.887, 7.891, 8.385], [9.425, 8.404, 10.807], [1.1, 3.476, 12.135], [7.071, 9.27, 14.233], [4.932, 5.23, 7.836], [3.539, 5.602, 5.614], [0.874, 0.804, 12.766], [0.678, 0.317, 15.584], [0.9, 5.006, 5.317], [5.013, 10.01, 12.669], [1.845, 8.363, 9.722], [8.163, 7.89, 9.944], [8.976, 7.967, 12.282], [4.967, 3.49, 5.922], [1.839, 7.519, 5.827], [2.346, 9.497, 14.148], [8.409, 1.913, 5.799], [7.998, 6.759, 7.674], [3.024, 1.074, 8.161], [6.191, 5.401, 20.261], [7.302, 3.651, 19.971], [4.582, 0.308, 17.711], [10.024, 0.149, 19.773], [0.315, 5.932, 12.505], [7.633, 1.902, 21.785], [5.999, 2.075, 17.86], [4.824, 1.899, 21.737], [10.023, 3.644, 19.769], [3.526, 0.148, 21.36], [3.447, 5.372, 17.846], [2.054, 0.148, 19.968], [7.304, 0.153, 19.971], [1.731, 8.784, 16.02], [0.939, 1.898, 20.25], [5.994, 5.337, 18.161], [0.941, 8.898, 20.253], [2.382, 8.9, 21.783], [2.382, 1.901, 21.776], [8.779, 3.649, 21.358], [0.941, 5.397, 20.251], [9.677, 3.628, 17.608], [5.886, 0.103, 16.283], [8.553, 9.002, 17.947], [6.192, 8.903, 20.259], [4.701, 4.876, 12.996], [9.77, 7.226, 17.65], [8.691, 5.456, 17.57], [4.775, 0.151, 19.777], [4.785, 7.035, 17.68], [1.902, 5.337, 16.563], [8.778, 0.151, 21.36], [7.635, 5.4, 21.787], [2.07, 1.94, 16.494], [10.076, 1.9, 21.729], [4.825, 5.4, 21.736], [2.053, 7.148, 19.969], [6.188, 1.902, 20.26], [8.165, 3.564, 16.027], [2.878, 10.438, 16.817], [3.527, 7.148, 21.361], [3.524, 3.648, 21.36], [9.782, 0.15, 17.593], [10.022, 7.148, 19.769], [4.825, 8.898, 21.733], [3.232, 7.822, 16.805], [2.382, 5.398, 21.782], [0.132, 8.197, 14.188], [8.669, 1.843, 17.796], [8.781, 7.149, 21.361], [7.635, 8.905, 21.786], [0.746, 6.955, 16.272], [4.743, 3.769, 17.611], [0.69, 1.749, 18.068], [4.774, 7.149, 19.776], [10.077, 5.397, 21.726], [4.774, 3.649, 19.778], [2.054, 3.65, 19.964], [10.077, 8.894, 21.729], [0.65, 8.996, 17.884], [3.501, 2.115, 17.913], [5.7, 8.888, 18.111], [6.068, 7.128, 16.123], [7.142, 8.925, 16.319], [0.747, 3.643, 16.283], [7.303, 7.152, 19.976], [7.272, 1.707, 16.1], [7.546, 5.588, 15.851], [8.561, 7.448, 16.017], [8.516, 0.108, 15.943], [6.56, 1.401, 14.196], [0.618, 5.371, 18.21], [5.642, 4.502, 15.648], [9.699, 6.877, 13.496], [4.181, 4.74, 14.662], [3.363, 3.639, 15.922], [9.065, 9.468, 14.079], [1.591, 8.309, 12.885], [7.586, 0.304, 12.122], [4.4, 7.438, 12.064], [2.925, 5.914, 14.844]]}, "structure_after_r2SCAN": {"cell_angstrom": [10.5, 10.5, 27.0], "elements": "Si O Si Si Si O O O O Si O O Si O O O O O Si O O Si O O Si Si O Si O Si O O O O Si O O Si O Si O O O Si Si O Si Si Si O Si O O O Si O O O O O O O O Si O O O O O Si O O Hf O Hf O O O O O O Hf O O O Hf Hf O Hf O O Hf Hf Hf O O Hf O Hf O O Hf Hf Hf O Hf O O O Hf O O Hf Hf Hf O O O O O O Hf O O Hf O O O O O O O O O O Hf O O Hf Hf O O O O O Ge Ge O Li Li O O O", "tags": "000010011100010000011100110110011101101110000110110000111001101111001000221212122212212122222111211121122122221122122121122111222221111112111111111111111", "positions_angstrom": [[8.664, 9.329, 6.207], [10.185, 8.838, 6.146], [7.684, 6.596, 6.06], [7.259, 2.282, 8.486], [6.487, 0.11, 13.224], [2.057, 10.131, 6.128], [5.978, 1.662, 7.692], [2.675, 5.56, 11.352], [4.94, 9.424, 10.162], [2.712, 2.332, 9.105], [9.453, 3.037, 5.213], [3.985, 9.291, 7.603], [4.941, 5.082, 6.233], [2.565, 9.201, 11.075], [10.035, 4.465, 7.462], [1.264, 8.725, 8.191], [8.048, 9.364, 7.727], [1.68, 3.224, 8.259], [7.469, 8.053, 8.526], [2.573, 1.811, 14.344], [3.242, 7.569, 9.329], [1.656, 0.568, 13.995], [6.226, 5.941, 5.717], [8.746, 0.332, 5.596], [5.19, 4.369, 9.189], [4.222, 5.904, 11.657], [8.416, 2.32, 7.37], [8.619, 0.824, 10.865], [4.043, 3.215, 9.437], [5.539, 1.998, 6.146], [4.389, 0.881, 5.876], [8.64, 5.815, 14.012], [0.471, 7.907, 10.43], [7.664, 1.302, 9.675], [3.386, 0.126, 6.917], [1.915, 1.797, 10.424], [0.561, 4.977, 9.934], [2.026, 5.938, 6.08], [9.55, 10.043, 10.49], [4.221, 9.097, 11.583], [6.681, 3.691, 9.084], [6.88, 1.986, 5.223], [7.811, 8.13, 5.458], [4.512, 8.522, 8.904], [0.859, 4.606, 8.376], [9.706, 2.02, 11.067], [0.76, 2.074, 11.543], [1.22, 8.806, 6.57], [1.14, 5.054, 11.476], [5.135, 5.45, 10.397], [9.922, 4.499, 5.833], [8.8, 5.603, 5.438], [1.813, 5.718, 7.681], [5.887, 7.891, 8.385], [9.442, 8.455, 10.765], [1.046, 3.561, 12.112], [7.051, 9.362, 14.097], [4.932, 5.23, 7.836], [3.539, 5.602, 5.614], [0.803, 0.88, 12.656], [0.712, 0.443, 15.421], [0.9, 5.006, 5.317], [5.007, 10.121, 12.58], [1.856, 8.389, 9.703], [8.172, 7.905, 9.94], [9.009, 8.067, 12.257], [4.967, 3.49, 5.922], [1.839, 7.519, 5.827], [2.389, 9.63, 13.955], [8.409, 1.913, 5.799], [7.998, 6.759, 7.674], [3.024, 1.074, 8.161], [6.21, 5.534, 20.046], [7.322, 3.785, 19.756], [4.606, 0.439, 17.509], [10.043, 0.282, 19.558], [0.43, 6.082, 12.475], [7.653, 2.035, 21.57], [6.027, 2.204, 17.673], [4.844, 2.032, 21.522], [10.042, 3.778, 19.554], [3.546, 0.282, 21.145], [3.477, 5.48, 17.645], [2.074, 0.281, 19.753], [7.324, 0.287, 19.756], [1.745, 8.881, 15.803], [0.959, 2.032, 20.035], [6.028, 5.466, 17.945], [0.96, 9.032, 20.037], [2.402, 9.033, 21.567], [2.401, 2.034, 21.561], [8.798, 3.782, 21.143], [0.96, 5.531, 20.036], [9.712, 3.738, 17.4], [5.933, 0.24, 16.108], [8.577, 9.139, 17.748], [6.211, 9.036, 20.044], [4.765, 4.933, 12.865], [9.796, 7.35, 17.445], [8.722, 5.576, 17.39], [4.794, 0.285, 19.562], [4.793, 7.149, 17.468], [1.93, 5.456, 16.364], [8.798, 0.284, 21.144], [7.655, 5.533, 21.572], [2.102, 2.06, 16.3], [10.096, 2.033, 21.514], [4.845, 5.533, 21.52], [2.072, 7.282, 19.754], [6.208, 2.035, 20.045], [8.214, 3.681, 15.845], [2.914, 10.549, 16.61], [3.547, 7.281, 21.146], [3.544, 3.782, 21.145], [9.811, 0.275, 17.372], [10.041, 7.281, 19.554], [4.844, 9.032, 21.517], [3.228, 7.902, 16.594], [2.401, 5.532, 21.566], [0.18, 8.383, 14.087], [8.691, 1.954, 17.599], [8.8, 7.282, 21.145], [7.654, 9.038, 21.571], [0.751, 7.043, 16.052], [4.776, 3.882, 17.42], [0.706, 1.892, 17.858], [4.793, 7.282, 19.561], [10.096, 5.53, 21.511], [4.793, 3.782, 19.562], [2.073, 3.784, 19.749], [10.096, 9.027, 21.513], [0.67, 9.107, 17.661], [3.52, 2.231, 17.72], [5.704, 9.007, 17.894], [6.087, 7.239, 15.928], [7.152, 9.038, 16.148], [0.778, 3.765, 16.074], [7.322, 7.286, 19.761], [7.306, 1.833, 15.907], [7.568, 5.693, 15.701], [8.578, 7.568, 15.828], [8.55, 0.238, 15.721], [6.547, 1.526, 14.024], [0.649, 5.495, 17.998], [5.684, 4.579, 15.488], [9.78, 6.999, 13.462], [4.218, 4.828, 14.508], [3.395, 3.737, 15.739], [9.035, 9.624, 13.856], [1.522, 8.527, 12.684], [7.67, 0.34, 12.072], [4.392, 7.508, 11.997], [2.974, 6.019, 14.648]]}, "run_times": ["melt and quench of 2 cells with the learned potential PET-MAD, 64 runs (153 atoms): 1,897 to 5,195 s each on 4 vCPUs (AMD EPYC, Intel Xeon).", "r²SCAN relaxation, 127 runs (153 atoms): 91 to 842 s each on 16 vCPUs (AMD EPYC, Intel Xeon).", "HSE06 single point, 4 runs (153 atoms): 380 to 517 s each on 16 vCPUs (AMD EPYC)."]}